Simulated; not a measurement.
{"formula": "VOF3", "space_group": "P4_1", "property": "orbital make-up of the electronic states", "method": {"name": "r²SCAN, with Löwdin's projections of the states", "program": "our DFT code", "known_error": "In our tests on 61 crystals, our DFT code and VASP agreed within 0.05 eV on a centre and 1 point on a share nine times in ten, but another choice of orbitals often changes a share by 10 to 60% of itself, and typically moves a centre by 0.1 eV, or by 0.3 for an early metal's d and 0.7 for a metal's p."}, "notes": ["Our DFT code projects the states on free atoms' orbitals, made orthogonal by Löwdin's method, and our own script averages over energy, so counts and shares are approximate.", "A shell's centre is the mean energy of the middle 80% of its filled states, over all its element's atoms, and its marks are the means around their 10% and 90% points. Its count includes its share of the bonds, so a formally empty shell has one too.", "What a shell has below the lowest energy that is counted, as in the 2s bands of N, O and F, is left out, so its count can be short.", "Energies are from the valence-band top, and states are counted down to −12 eV. A shell may have gaps between its marks, so its centre is a mean and needn't be a level. Weight in a distant band can pull a mark far out, and the centre too.", "The shares of the highest filled and the lowest empty state are means over any states that are degenerate with them. Those within 0.3 eV can differ, since a flatter band nearby can outweigh that state.", "The rest of the states lies in shells that aren't named, such as most elements' outer s, or in no orbital, as between the atoms. Most metals' empty p shells aren't projected on, so their neighbours' counts and shares take in part of that weight.", "The remaining notes are on the crystal's structure and ground state.", "In our tests on thirteen oxides of pentavalent V, the gap in r²SCAN was from 13% narrower than the measured one to 30% wider, and more often wider."], "structure": {"cell": {"a": 5.234, "c": 8.991}, "sites": [["V", "4a", 0.0569, 0.3912, 0], ["O", "4a", 0.2, 0.5607, 0.4206], ["F", "4a", 0.074, 0.8394, 0.6526], ["F", "4a", 0.0621, 0.6283, 0.1337], ["F", "4a", 0.2738, 0.5553, 0.8803]], "relaxed_in": "r²SCAN", "starting_structure": "a calculated one from the Materials Project"}, "values": {"filled_shells": {"V 3d": {"electrons_per_atom": 2.8, "centre_eV": -2.73, "lower_mark_eV": -4.3, "upper_mark_eV": -0.7}, "O 2p": {"electrons_per_atom": 4.3, "centre_eV": -1.17, "lower_mark_eV": -3.0, "upper_mark_eV": -0.2}, "F 2p": {"electrons_per_atom": 5.5, "centre_eV": -2.31, "lower_mark_eV": -4.2, "upper_mark_eV": -0.7}}, "shares_within_0.3_eV_of_the_valence_band_top_percent": {"F 2p": 49, "O 2p": 44, "V 3d": 7, "the rest": 1}, "shares_within_0.3_eV_of_the_conduction_band_bottom_percent": {"V 3d": 80, "F 2p": 17, "O 2p": 1, "the rest": 2}, "shares_of_the_highest_filled_state_percent": {"F 2p": 49, "O 2p": 44, "V 3d": 6, "the rest": 1}, "shares_of_the_lowest_empty_state_percent": {"V 3d": 80, "F 2p": 16, "O 2p": 2, "the rest": 2}}, "ground_state": {"method": "r²SCAN", "program": "our DFT code", "energy_above_hull_meV_per_atom": 11, "magnetic_order": "none"}, "notes_on_the_results": {"notes": ["The remaining notes are on the crystal's structure and ground state.", "The crystal lies 11 meV per atom above another structure of this formula, one from our own calculations in space group P2_1/c."]}, "run_times": {"this_property": ["Our DFT code, r²SCAN single point with density of states (20 atoms, 75 k-points, 847-point k-mesh for the density of states): 26 s on 16 vCPUs (AMD EPYC)."]}}